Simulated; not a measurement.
{"formula": "C8H5FeNO2S", "space_group": "P2_1/m", "property": "band gap under pressure", "method": {"name": "r²SCAN+rVV10, from cells of slightly less and more volume with the shape and atoms relaxed, at 0 K", "program": "dft", "known_error": "In our tests of r²SCAN on nine mostly stiff crystals without moments, the gap's dE/d ln V was on average 1.0 eV from the measured one and its dE/dP 7 meV per GPa, though a soft crystal's error per GPa can be many times that."}, "notes": ["Its molecules, chains or layers are only weakly bound to one another, so the modulus, and any slope per GPa, is rough.", "The remaining notes are on the crystal's structure and ground state.", "In a crystal of molecules, the gap in r²SCAN+rVV10 was typically 35 to 45% narrower than by G₀W₀ in our tests."], "caution": "Some of these results are doubtful; see the notes after them.", "values": {"gap_slope_with_pressure_meV_per_GPa": 32.7, "gap_slope_with_log_volume_eV": -0.39, "least_direct_gap_slope_with_log_volume_eV": -0.4, "hydrostatic_bulk_modulus_GPa": 12.0}, "structure": {"cell": {"a": 6.196, "b": 8.759, "c": 7.811, "beta": 91.02}, "sites": [["N", "2e", 0.082, 0.25, 0.0551], ["H", "2e", 0.6378, 0.25, 0.1079], ["H", "4f", 0.303, 0.596, 0.4191], ["H", "4f", 0.3419, 0.5012, 0.0937], ["Fe", "2e", 0.9413, 0.25, 0.8368], ["C", "2e", 0.1695, 0.25, 0.1896], ["C", "2e", 0.6443, 0.25, 0.9697], ["C", "4f", 0.1024, 0.1003, 0.7603], ["C", "4f", 0.3188, 0.6692, 0.3088], ["C", "4f", 0.3404, 0.6186, 0.1352], ["O", "4f", 0.2024, -0.0002, 0.712], ["S", "2e", 0.2938, 0.25, 0.3732]], "relaxed_in": "r²SCAN+rVV10", "starting_structure": "a measured one from the Crystallography Open Database"}, "ground_state": {"method": "r²SCAN+rVV10", "program": "dft", "energy_above_hull_meV_per_atom": 332, "band_gap_eV": 2.55, "magnetic_order": "none"}, "notes_on_the_results": {"notes": ["With 2% less and more volume (steps of 0.02 in ln V), and the shape and atoms relaxed, the pressure changes by +0.26 and −0.22 GPa, which is a bulk modulus of 12.0 GPa. Each 1% of volume changes a by 0.43%, b by 0.36% and c by 0.21%, and the angles too.", "The r²SCAN+rVV10 gap changes by +8 meV when squeezed and by −8 meV when stretched, so dE/d ln V is −0.39 eV and dE/dP is 32.7 meV per GPa.", "The least direct gap changes by +8 meV when squeezed and by −8 meV when stretched, so its dE/d ln V is −0.40 eV and its dE/dP is 33.1 meV per GPa.", "A slope of under 1 eV in the volume is within the method's error, so even its sign is unsure."]}, "run_times": {"this_property": ["r²SCAN+rVV10 relaxation in a fixed cell, 9 runs (36 atoms, 96 k-points): from 17 s (5 steps) to 90 s (7 steps) on 16 vCPUs, summing to 7.3 min.", "r²SCAN+rVV10 single point with band energies, 3 runs (36 atoms, 24 k-points): from 10 s to 13 s (both of those: bands at 58 k-points) on 16 vCPUs, summing to 34 s.", "Together these used 2.1 vCPU-hours."]}}